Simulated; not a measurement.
{"material": "amorphous Ti₀.₈Ga₀.₂O₁.₆₃N₀.₁₈ on 4H-SiC", "family": "amorphous insulators on GaN and silicon carbide", "design": {"channel": "4H-SiC", "host": "Ti", "guest": "Ga", "share": 0.2, "nitrogen": 0.1}, "what": "one periodic stack of amorphous Ti₀.₈Ga₀.₂O₁.₆₃N₀.₁₈ and 4H-SiC(0001), with two interfaces", "formula": "Ga7Ti28C120H24N7O68Si120", "method": "Quenched from the melt with the learned potential PET-MAD, and partly relaxed in r²SCAN with the channel's inner planes held. The barriers use this stack's line-up, HSE06 edges for the channel, and dielectric-dependent PBE0 edges for the vibrating glass. The channel is two mirrored halves, whose backs are capped with hydrogen and face each other across a gap.", "check_against_measurements": {"summary": "Barriers for holes were compared with 18 photoemission values from three groups, mostly of simple oxides on GaN. A change of insulator within one group's values was 0.63 eV off, against 1.03 eV for predicting no change, but among the metal oxides alone it was hardly better than predicting no change. Barriers for electrons failed the same check (1.6 eV off, no better than no change), and oxynitrides, the interface's own dipole and the other properties are unchecked.", "properties": {"barrier for holes": {"bar": "missed, with an error in a change of 0.63 eV, where 0.5 was allowed and predicting no change gives 1.03", "least_change_taken_as_resolved": "0.65 eV"}}, "failed": {"barrier for electrons": "an error in a change of 1.63 eV, against a bar of 0.50 and 1.60 for predicting no change"}}, "known_limit": "Against 12 measured cases on GaN and SiC, ten of this method's conduction edges were within about 0.8 eV, as often high as low. MgO's was about 3 eV too low, and that of an oxide of Al and Ti 1.5 eV too high. So a change in the barrier for electrons between insulators was no better than predicting none.", "caveats": ["By our own rule, a cell is partly crystallised if its cations' strongest Bragg peak is over half a perfect crystal's. Glassy ones have 0.15 to 0.4 of it, and some lie between.", "The hybrid's gaps of these glasses can miss those of real films by about 2 eV either way. Silica's is 9.9 eV against a measured 8.9 (Afanas'ev and Stesmans, 2000), and MgO's barriers on GaN are 2.3 eV for holes and 0.1 for electrons, against a measured 1.2 and 2.8 (Supardan and colleagues, 2019)."], "quench_ps": 14.4, "partly_crystallised": false, "strongest_bragg_peak_of_the_cations": 0.332, "barriers_ev": {"electrons": -0.374, "holes": 1.538}, "r2scan_gap_at_one_k_point_ev": 1.517, "largest_force_left_ev_angstrom": 0.103, "structure_from_learned_potential": {"lattice_angstrom": [[9.228, 5.328, 0.0], [-9.228, 5.328, 0.0], [0.0, 0.0, 44.199]], "sites_fractional": [["Si", 0.0059, 0.509, 0.6201], ["Si", 0.1666, 0.8382, 0.619], ["Si", 0.001, 0.0046, 0.6189], ["Si", 0.1705, 0.3392, 0.6197], ["Si", 0.3358, 0.6722, 0.6189], ["Si", 0.3325, 0.1716, 0.6209], ["Si", 0.502, 0.5063, 0.6208], ["Si", 0.6696, 0.8383, 0.6201], ["Si", 0.5044, 0.0041, 0.6192], ["Si", 0.6699, 0.336, 0.6194], ["Si", 0.8348, 0.6736, 0.6207], ["Si", 0.8339, 0.1711, 0.6198], ["C", 0.1708, 0.6736, 0.6048], ["C", 0.3358, 0.0052, 0.6065], ["C", 0.167, 0.171, 0.6053], ["C", 0.3353, 0.5048, 0.6054], ["C", 0.5028, 0.8365, 0.6054], ["C", 0.5016, 0.3377, 0.6069], ["C", 0.6686, 0.671, 0.6059], ["C", 0.8346, 0.0044, 0.6055], ["C", 0.6688, 0.1701, 0.6047], ["C", 0.8362, 0.5064, 0.6066], ["C", 0.0003, 0.8376, 0.6053], ["C", 0.002, 0.3384, 0.6065], ["Si", 0.1674, 0.6678, 0.5627], ["Si", 0.3338, 0.0011, 0.5634], ["Si", 0.1667, 0.1674, 0.563], ["Si", 0.3337, 0.5007, 0.563], ["Si", 0.5005, 0.8336, 0.5629], ["Si", 0.5, 0.334, 0.5637], ["Si", 0.667, 0.6673, 0.5633], ["Si", 0.8333, 0.0006, 0.563], ["Si", 0.667, 0.1671, 0.5627], ["Si", 0.8338, 0.5014, 0.5635], ["Si", 0.9997, 0.8337, 0.5629], ["Si", 0.0003, 0.3341, 0.5634], ["C", 0.1667, 0.5, 0.5489], ["C", 0.3333, 0.8333, 0.5489], ["C", 0.1667, 1.0, 0.5489], ["C", 0.3333, 0.3333, 0.5489], ["C", 0.5, 0.6667, 0.5489], ["C", 0.5, 0.1667, 0.5489], ["C", 0.6667, 0.5, 0.5489], ["C", 0.8333, 0.8333, 0.5489], ["C", 0.6667, 1.0, 0.5489], ["C", 0.8333, 0.3333, 0.5489], ["C", 0.0, 0.6667, 0.5489], ["C", 0.0, 0.1667, 0.5489], ["Si", 0.1667, 0.5, 0.5061], ["Si", 0.3333, 0.8333, 0.5061], ["Si", 0.1667, 1.0, 0.5061], ["Si", 0.3333, 0.3333, 0.5061], ["Si", 0.5, 0.6667, 0.5061], ["Si", 0.5, 0.1667, 0.5061], ["Si", 0.6667, 0.5, 0.5061], ["Si", 0.8333, 0.8333, 0.5061], ["Si", 0.6667, 1.0, 0.5061], ["Si", 0.8333, 0.3333, 0.5061], ["Si", 0.0, 0.6667, 0.5061], ["Si", 0.0, 0.1667, 0.5061], ["C", 0.1667, 0.6667, 0.4918], ["C", 0.3333, 0.0, 0.4918], ["C", 0.1667, 0.1667, 0.4918], ["C", 0.3333, 0.5, 0.4918], ["C", 0.5, 0.8333, 0.4918], ["C", 0.5, 0.3333, 0.4918], ["C", 0.6667, 0.6667, 0.4918], ["C", 0.8333, 0.0, 0.4918], ["C", 0.6667, 0.1667, 0.4918], ["C", 0.8333, 0.5, 0.4918], ["C", 0.0, 0.8333, 0.4918], ["C", 0.0, 0.3333, 0.4918], ["Si", 0.1667, 0.6667, 0.4491], ["Si", 0.3333, 0.0, 0.4491], ["Si", 0.1667, 0.1667, 0.4491], ["Si", 0.3333, 0.5, 0.4491], ["Si", 0.5, 0.8333, 0.4491], ["Si", 0.5, 0.3333, 0.4491], ["Si", 0.6667, 0.6667, 0.4491], ["Si", 0.8333, 0.0, 0.4491], ["Si", 0.6667, 0.1667, 0.4491], ["Si", 0.8333, 0.5, 0.4491], ["Si", 0.0, 0.8333, 0.4491], ["Si", 0.0, 0.3333, 0.4491], ["C", 1.0, 0.5, 0.435], ["C", 0.1667, 0.8333, 0.435], ["C", 0.0, 0.0, 0.435], ["C", 0.1667, 0.3333, 0.435], ["C", 0.3333, 0.6667, 0.435], ["C", 0.3333, 0.1667, 0.435], ["C", 0.5, 0.5, 0.435], ["C", 0.6667, 0.8333, 0.435], ["C", 0.5, 1.0, 0.435], ["C", 0.6667, 0.3333, 0.435], ["C", 0.8333, 0.6667, 0.435], ["C", 0.8333, 0.1667, 0.435], ["Si", 1.0, 0.5, 0.3922], ["Si", 0.1667, 0.8333, 0.3922], ["Si", 0.0, 0.0, 0.3922], ["Si", 0.1667, 0.3333, 0.3922], ["Si", 0.3333, 0.6667, 0.3922], ["Si", 0.3333, 0.1667, 0.3922], ["Si", 0.5, 0.5, 0.3922], ["Si", 0.6667, 0.8333, 0.3922], ["Si", 0.5, 1.0, 0.3922], ["Si", 0.6667, 0.3333, 0.3922], ["Si", 0.8333, 0.6667, 0.3922], ["Si", 0.8333, 0.1667, 0.3922], ["C", 0.1667, 0.6667, 0.3779], ["C", 0.3333, 0.0, 0.3779], ["C", 0.1667, 0.1667, 0.3779], ["C", 0.3333, 0.5, 0.3779], ["C", 0.5, 0.8333, 0.3779], ["C", 0.5, 0.3333, 0.3779], ["C", 0.6667, 0.6667, 0.3779], ["C", 0.8333, 0.0, 0.3779], ["C", 0.6667, 0.1667, 0.3779], ["C", 0.8333, 0.5, 0.3779], ["C", 0.0, 0.8333, 0.3779], ["C", 0.0, 0.3333, 0.3779], ["H", 0.1667, 0.6667, 0.3537], ["H", 0.3333, 0.0, 0.3537], ["H", 0.1667, 0.1667, 0.3537], ["H", 0.3333, 0.5, 0.3537], ["H", 0.5, 0.8333, 0.3537], ["H", 0.5, 0.3333, 0.3537], ["H", 0.6667, 0.6667, 0.3537], ["H", 0.8333, 0.0, 0.3537], ["H", 0.6667, 0.1667, 0.3537], ["H", 0.8333, 0.5, 0.3537], ["H", 0.0, 0.8333, 0.3537], ["H", 0.0, 0.3333, 0.3537], ["Si", 0.9974, 0.5005, 0.0001], ["Si", 0.1599, 0.8311, 0.9995], ["Si", 0.9942, 0.996, 0.9993], ["Si", 0.1602, 0.3284, 0.0002], ["Si", 0.3292, 0.6654, 0.0014], ["Si", 0.3274, 0.1651, 0.9988], ["Si", 0.4929, 0.4962, 0.9999], ["Si", 0.6629, 0.8327, 0.9998], ["Si", 0.4974, 0.9976, 0.0003], ["Si", 0.6625, 0.3307, 0.9997], ["Si", 0.831, 0.6659, 0.9991], ["Si", 0.829, 0.1641, 0.9989], ["C", 0.1642, 0.6674, 0.0146], ["C", 0.3294, 0.9989, 0.0128], ["C", 0.1617, 0.1628, 0.0139], ["C", 0.3278, 0.4974, 0.0142], ["C", 0.4968, 0.8309, 0.0147], ["C", 0.4948, 0.3306, 0.0141], ["C", 0.6623, 0.6643, 0.0129], ["C", 0.8297, 0.9978, 0.0141], ["C", 0.6634, 0.1648, 0.014], ["C", 0.8297, 0.4989, 0.0137], ["C", 0.9959, 0.8317, 0.0145], ["C", 0.9957, 0.332, 0.0137], ["Si", 0.1663, 0.667, 0.0571], ["Si", 0.3326, 0.0001, 0.0564], ["Si", 0.1658, 0.1658, 0.0567], ["Si", 0.3324, 0.4994, 0.057], ["Si", 0.4998, 0.8331, 0.0572], ["Si", 0.4989, 0.3327, 0.0567], ["Si", 0.6662, 0.6663, 0.0564], ["Si", 0.8329, 0.9996, 0.0567], ["Si", 0.6663, 0.1664, 0.0567], ["Si", 0.8327, 0.5, 0.0566], ["Si", 0.9993, 0.8331, 0.0568], ["Si", 0.9991, 0.3329, 0.0566], ["C", 0.1667, 0.5, 0.0711], ["C", 0.3333, 0.8333, 0.0711], ["C", 0.1667, 1.0, 0.0711], ["C", 0.3333, 0.3333, 0.0711], ["C", 0.5, 0.6667, 0.0711], ["C", 0.5, 0.1667, 0.0711], ["C", 0.6667, 0.5, 0.0711], ["C", 0.8333, 0.8333, 0.0711], ["C", 0.6667, 1.0, 0.0711], ["C", 0.8333, 0.3333, 0.0711], ["C", 0.0, 0.6667, 0.0711], ["C", 0.0, 0.1667, 0.0711], ["Si", 0.1667, 0.5, 0.1139], ["Si", 0.3333, 0.8333, 0.1139], ["Si", 0.1667, 1.0, 0.1139], ["Si", 0.3333, 0.3333, 0.1139], ["Si", 0.5, 0.6667, 0.1139], ["Si", 0.5, 0.1667, 0.1139], ["Si", 0.6667, 0.5, 0.1139], ["Si", 0.8333, 0.8333, 0.1139], ["Si", 0.6667, 1.0, 0.1139], ["Si", 0.8333, 0.3333, 0.1139], ["Si", 0.0, 0.6667, 0.1139], ["Si", 0.0, 0.1667, 0.1139], ["C", 0.1667, 0.6667, 0.1282], ["C", 0.3333, 0.0, 0.1282], ["C", 0.1667, 0.1667, 0.1282], ["C", 0.3333, 0.5, 0.1282], ["C", 0.5, 0.8333, 0.1282], ["C", 0.5, 0.3333, 0.1282], ["C", 0.6667, 0.6667, 0.1282], ["C", 0.8333, 0.0, 0.1282], ["C", 0.6667, 0.1667, 0.1282], ["C", 0.8333, 0.5, 0.1282], ["C", 0.0, 0.8333, 0.1282], ["C", 0.0, 0.3333, 0.1282], ["Si", 0.1667, 0.6667, 0.1709], ["Si", 0.3333, 0.0, 0.1709], ["Si", 0.1667, 0.1667, 0.1709], ["Si", 0.3333, 0.5, 0.1709], ["Si", 0.5, 0.8333, 0.1709], ["Si", 0.5, 0.3333, 0.1709], ["Si", 0.6667, 0.6667, 0.1709], ["Si", 0.8333, 0.0, 0.1709], ["Si", 0.6667, 0.1667, 0.1709], ["Si", 0.8333, 0.5, 0.1709], ["Si", 0.0, 0.8333, 0.1709], ["Si", 0.0, 0.3333, 0.1709], ["C", 1.0, 0.5, 0.185], ["C", 0.1667, 0.8333, 0.185], ["C", 0.0, 0.0, 0.185], ["C", 0.1667, 0.3333, 0.185], ["C", 0.3333, 0.6667, 0.185], ["C", 0.3333, 0.1667, 0.185], ["C", 0.5, 0.5, 0.185], ["C", 0.6667, 0.8333, 0.185], ["C", 0.5, 1.0, 0.185], ["C", 0.6667, 0.3333, 0.185], ["C", 0.8333, 0.6667, 0.185], ["C", 0.8333, 0.1667, 0.185], ["Si", 1.0, 0.5, 0.2279], ["Si", 0.1667, 0.8333, 0.2279], ["Si", 0.0, 0.0, 0.2279], ["Si", 0.1667, 0.3333, 0.2279], ["Si", 0.3333, 0.6667, 0.2279], ["Si", 0.3333, 0.1667, 0.2279], ["Si", 0.5, 0.5, 0.2279], ["Si", 0.6667, 0.8333, 0.2279], ["Si", 0.5, 1.0, 0.2279], ["Si", 0.6667, 0.3333, 0.2279], ["Si", 0.8333, 0.6667, 0.2279], ["Si", 0.8333, 0.1667, 0.2279], ["C", 0.1667, 0.6667, 0.2421], ["C", 0.3333, 0.0, 0.2421], ["C", 0.1667, 0.1667, 0.2421], ["C", 0.3333, 0.5, 0.2421], ["C", 0.5, 0.8333, 0.2421], ["C", 0.5, 0.3333, 0.2421], ["C", 0.6667, 0.6667, 0.2421], ["C", 0.8333, 0.0, 0.2421], ["C", 0.6667, 0.1667, 0.2421], ["C", 0.8333, 0.5, 0.2421], ["C", 0.0, 0.8333, 0.2421], ["C", 0.0, 0.3333, 0.2421], ["H", 0.1667, 0.6667, 0.2663], ["H", 0.3333, 0.0, 0.2663], ["H", 0.1667, 0.1667, 0.2663], ["H", 0.3333, 0.5, 0.2663], ["H", 0.5, 0.8333, 0.2663], ["H", 0.5, 0.3333, 0.2663], ["H", 0.6667, 0.6667, 0.2663], ["H", 0.8333, 0.0, 0.2663], ["H", 0.6667, 0.1667, 0.2663], ["H", 0.8333, 0.5, 0.2663], ["H", 0.0, 0.8333, 0.2663], ["H", 0.0, 0.3333, 0.2663], ["O", 0.3291, 0.666, 0.9632], ["O", 0.6406, 0.9501, 0.9125], ["Ti", 0.3511, 0.5132, 0.684], ["O", 0.7049, 0.205, 0.8675], ["Ti", 0.8477, 0.0213, 0.6855], ["N", 0.5094, 0.366, 0.8481], ["O", 0.6516, 0.3278, 0.9631], ["O", 0.0072, 0.1584, 0.7021], ["O", 0.5425, 0.3935, 0.7644], ["O", 0.9682, 0.8872, 0.8456], ["Ti", 0.7037, 0.4099, 0.739], ["Ti", 0.8514, 0.8971, 0.7529], ["O", 0.9877, 0.3632, 0.7573], ["N", 0.2842, 0.3335, 0.91], ["Ti", 0.2372, 0.9049, 0.8921], ["O", 0.1133, 0.1718, 0.8392], ["O", 0.2568, 0.0326, 0.8506], ["Ti", 0.6859, 0.552, 0.8453], ["N", 0.5032, 0.5272, 0.6593], ["Ti", 0.5867, 0.5787, 0.7801], ["O", 0.8259, 0.1567, 0.9625], ["O", 0.3051, 0.2027, 0.7993], ["Ga", 0.8196, 0.2082, 0.7723], ["O", 0.9824, 0.8797, 0.7784], ["O", 0.5334, 0.1837, 0.7051], ["O", 0.3123, 0.1733, 0.6571], ["Ti", 0.7003, 0.2178, 0.6859], ["O", 0.5037, 0.6857, 0.7024], ["N", 0.131, 0.9981, 0.906], ["Ti", 0.973, 0.8239, 0.9362], ["O", 0.6103, 0.6568, 0.8613], ["Ga", 0.6136, 0.9933, 0.8731], ["Ti", 0.2898, 0.4787, 0.9357], ["O", 0.6669, 0.2438, 0.7638], ["Ti", 0.8808, 0.2344, 0.8509], ["O", 0.012, 0.5203, 0.9636], ["O", 0.1421, 0.82, 0.9623], ["O", 0.9918, 0.6115, 0.8192], ["Ti", 0.4885, 0.8418, 0.9383], ["O", 0.6662, 0.5269, 0.7107], ["Ti", 0.1405, 0.6541, 0.9368], ["O", 0.0323, 0.5346, 0.656], ["Ti", 0.9424, 0.976, 0.8803], ["O", 0.7301, 0.6099, 0.806], ["O", 0.4742, 0.4808, 0.9627], ["Ti", 0.5074, 0.8637, 0.6861], ["O", 0.8643, 0.552, 0.7562], ["O", 0.0067, 0.4256, 0.8612], ["O", 0.3088, 0.3508, 0.7065], ["Ga", 0.8207, 0.0102, 0.9403], ["O", 0.3254, 0.1749, 0.9608], ["O", 0.4819, 0.8486, 0.8447], ["O", 0.1323, 0.6741, 0.7617], ["Ti", 0.0215, 0.5144, 0.737], ["Ti", 0.1158, 0.0114, 0.8219], ["Ga", 0.4618, 0.6668, 0.8398], ["O", 0.4553, 0.5964, 0.8012], ["O", 0.1653, 0.5229, 0.9164], ["Ti", 0.4469, 0.4702, 0.888], ["O", 0.4943, 0.978, 0.9633], ["O", 0.828, 0.1656, 0.657], ["O", 0.6828, 0.3241, 0.6556], ["Ti", 0.1456, 0.1536, 0.9306], ["O", 0.8285, 0.0457, 0.7611], ["O", 0.1628, 0.3221, 0.963], ["Ti", 0.1665, 0.6787, 0.6825], ["O", 0.8429, 0.6826, 0.962], ["Ti", 0.4609, 0.1915, 0.782], ["O", 0.849, 0.2292, 0.813], ["Ti", 0.1861, 0.1948, 0.6853], ["O", 0.1698, 0.5436, 0.7075], ["O", 0.8348, 0.6941, 0.6581], ["O", 0.8227, 0.5469, 0.8682], ["O", 0.0495, 0.7145, 0.9085], ["Ga", 0.5022, 0.3334, 0.9455], ["O", 0.3262, 0.8243, 0.9178], ["O", 0.5441, 0.3586, 0.9052], ["O", 0.9749, 0.1268, 0.9106], ["Ga", 0.5487, 0.2414, 0.8731], ["O", 0.3282, 0.4783, 0.8543], ["Ti", 0.0254, 0.7178, 0.7856], ["O", 0.1975, 0.881, 0.8046], ["O", 0.6767, 0.7386, 0.7572], ["O", 0.169, 0.0144, 0.7034], ["O", 0.4875, 0.0886, 0.8123], ["O", 0.4541, 0.614, 0.9126], ["Ti", 0.0023, 0.8389, 0.6866], ["O", 0.8448, 0.834, 0.9073], ["O", 0.1984, 0.7727, 0.8604], ["O", 0.8212, 0.3666, 0.7113], ["Ti", 0.3447, 0.9346, 0.8328], ["O", 0.3609, 0.059, 0.7536], ["N", 0.9887, 0.9904, 0.9598], ["Ti", 0.6653, 0.6584, 0.6873], ["O", 0.3362, 0.679, 0.6569], ["O", 0.6768, 0.8477, 0.6574], ["Ga", 0.3126, 0.3112, 0.8342], ["O", 0.681, 0.0215, 0.7023], ["O", 0.1485, 0.8307, 0.6559], ["Ti", 0.3524, 0.0284, 0.7136], ["O", 0.4454, 0.0343, 0.8785], ["O", 0.0287, 0.7007, 0.7052], ["O", 0.5198, 0.0016, 0.6557], ["N", 0.3481, 0.8568, 0.7033], ["O", 0.812, 0.0324, 0.8617], ["N", 0.8516, 0.8568, 0.7069], ["Ti", 0.0091, 0.5944, 0.8598], ["O", 0.1905, 0.3485, 0.6568], ["O", 0.9981, 0.0052, 0.6565], ["O", 0.6566, 0.8431, 0.9623]]}, "structure_after_r2scan": {"lattice_angstrom": [[9.228, 5.328, 0.0], [-9.228, 5.328, 0.0], [0.0, 0.0, 44.199]], "sites_fractional": [["Si", 0.0054, 0.5061, 0.6201], ["Si", 0.1667, 0.8356, 0.6191], ["Si", 0.0012, 0.0021, 0.619], ["Si", 0.1705, 0.3368, 0.6198], ["Si", 0.3358, 0.6702, 0.6189], ["Si", 0.3327, 0.1689, 0.6211], ["Si", 0.5023, 0.5036, 0.6209], ["Si", 0.6695, 0.8357, 0.6202], ["Si", 0.5051, 0.0031, 0.6197], ["Si", 0.6697, 0.3334, 0.6194], ["Si", 0.8344, 0.6706, 0.6206], ["Si", 0.8344, 0.1684, 0.6198], ["C", 0.1704, 0.6711, 0.605], ["C", 0.336, 0.0029, 0.6068], ["C", 0.1673, 0.1689, 0.6056], ["C", 0.3354, 0.503, 0.6057], ["C", 0.5029, 0.8353, 0.6058], ["C", 0.5016, 0.3352, 0.607], ["C", 0.6685, 0.669, 0.606], ["C", 0.8348, 0.0021, 0.6057], ["C", 0.6692, 0.1681, 0.6048], ["C", 0.8359, 0.5038, 0.6067], ["C", 0.0004, 0.8354, 0.6055], ["C", 0.0021, 0.3361, 0.6067], ["Si", 0.1674, 0.6674, 0.5627], ["Si", 0.3339, 0.0007, 0.5635], ["Si", 0.1667, 0.167, 0.563], ["Si", 0.3337, 0.5004, 0.563], ["Si", 0.5005, 0.8335, 0.563], ["Si", 0.5, 0.3335, 0.5636], ["Si", 0.6669, 0.6668, 0.5633], ["Si", 0.8334, 0.0002, 0.563], ["Si", 0.667, 0.1666, 0.5627], ["Si", 0.8337, 0.5009, 0.5634], ["Si", 0.9996, 0.8334, 0.5629], ["Si", 0.0002, 0.3336, 0.5634], ["C", 0.1667, 0.5, 0.5489], ["C", 0.3333, 0.8333, 0.5489], ["C", 0.1667, 1.0, 0.5489], ["C", 0.3333, 0.3333, 0.5489], ["C", 0.5, 0.6667, 0.5489], ["C", 0.5, 0.1667, 0.5489], ["C", 0.6667, 0.5, 0.5489], ["C", 0.8333, 0.8333, 0.5489], ["C", 0.6667, 1.0, 0.5489], ["C", 0.8333, 0.3333, 0.5489], ["C", 0.0, 0.6667, 0.5489], ["C", 0.0, 0.1667, 0.5489], ["Si", 0.1667, 0.5, 0.5061], ["Si", 0.3333, 0.8333, 0.5061], ["Si", 0.1667, 1.0, 0.5061], ["Si", 0.3333, 0.3333, 0.5061], ["Si", 0.5, 0.6667, 0.5061], ["Si", 0.5, 0.1667, 0.5061], ["Si", 0.6667, 0.5, 0.5061], ["Si", 0.8333, 0.8333, 0.5061], ["Si", 0.6667, 1.0, 0.5061], ["Si", 0.8333, 0.3333, 0.5061], ["Si", 0.0, 0.6667, 0.5061], ["Si", 0.0, 0.1667, 0.5061], ["C", 0.1667, 0.6667, 0.4918], ["C", 0.3333, 0.0, 0.4918], ["C", 0.1667, 0.1667, 0.4918], ["C", 0.3333, 0.5, 0.4918], ["C", 0.5, 0.8333, 0.4918], ["C", 0.5, 0.3333, 0.4918], ["C", 0.6667, 0.6667, 0.4918], ["C", 0.8333, 0.0, 0.4918], ["C", 0.6667, 0.1667, 0.4918], ["C", 0.8333, 0.5, 0.4918], ["C", 0.0, 0.8333, 0.4918], ["C", 0.0, 0.3333, 0.4918], ["Si", 0.1667, 0.6667, 0.4491], ["Si", 0.3333, 0.0, 0.4491], ["Si", 0.1667, 0.1667, 0.4491], ["Si", 0.3333, 0.5, 0.4491], ["Si", 0.5, 0.8333, 0.4491], ["Si", 0.5, 0.3333, 0.4491], ["Si", 0.6667, 0.6667, 0.4491], ["Si", 0.8333, 0.0, 0.4491], ["Si", 0.6667, 0.1667, 0.4491], ["Si", 0.8333, 0.5, 0.4491], ["Si", 0.0, 0.8333, 0.4491], ["Si", 0.0, 0.3333, 0.4491], ["C", 1.0, 0.5, 0.435], ["C", 0.1667, 0.8333, 0.435], ["C", 0.0, 0.0, 0.435], ["C", 0.1667, 0.3333, 0.435], ["C", 0.3333, 0.6667, 0.435], ["C", 0.3333, 0.1667, 0.435], ["C", 0.5, 0.5, 0.435], ["C", 0.6667, 0.8333, 0.435], ["C", 0.5, 1.0, 0.435], ["C", 0.6667, 0.3333, 0.435], ["C", 0.8333, 0.6667, 0.435], ["C", 0.8333, 0.1667, 0.435], ["Si", 1.0, 0.5, 0.3922], ["Si", 0.1667, 0.8333, 0.3922], ["Si", 0.0, 0.0, 0.3922], ["Si", 0.1667, 0.3333, 0.3922], ["Si", 0.3333, 0.6667, 0.3922], ["Si", 0.3333, 0.1667, 0.3922], ["Si", 0.5, 0.5, 0.3922], ["Si", 0.6667, 0.8333, 0.3922], ["Si", 0.5, 1.0, 0.3922], ["Si", 0.6667, 0.3333, 0.3922], ["Si", 0.8333, 0.6667, 0.3922], ["Si", 0.8333, 0.1667, 0.3922], ["C", 0.1667, 0.6667, 0.3779], ["C", 0.3333, 0.0, 0.3779], ["C", 0.1667, 0.1667, 0.3779], ["C", 0.3333, 0.5, 0.3779], ["C", 0.5, 0.8333, 0.3779], ["C", 0.5, 0.3333, 0.3779], ["C", 0.6667, 0.6667, 0.3779], ["C", 0.8333, 0.0, 0.3779], ["C", 0.6667, 0.1667, 0.3779], ["C", 0.8333, 0.5, 0.3779], ["C", 0.0, 0.8333, 0.3779], ["C", 0.0, 0.3333, 0.3779], ["H", 0.1667, 0.6667, 0.3537], ["H", 0.3333, 0.0, 0.3537], ["H", 0.1667, 0.1667, 0.3537], ["H", 0.3333, 0.5, 0.3537], ["H", 0.5, 0.8333, 0.3537], ["H", 0.5, 0.3333, 0.3537], ["H", 0.6667, 0.6667, 0.3537], ["H", 0.8333, 0.0, 0.3537], ["H", 0.6667, 0.1667, 0.3537], ["H", 0.8333, 0.5, 0.3537], ["H", 0.0, 0.8333, 0.3537], ["H", 0.0, 0.3333, 0.3537], ["Si", 0.999, 0.4986, 0.0004], ["Si", 0.1613, 0.829, 0.0], ["Si", 0.9956, 0.9944, 0.9993], ["Si", 0.1621, 0.3275, 0.9999], ["Si", 0.3315, 0.6643, 0.0016], ["Si", 0.3285, 0.163, 0.9995], ["Si", 0.4946, 0.4937, 0.9999], ["Si", 0.6639, 0.8316, 0.0003], ["Si", 0.4989, 0.9983, 0.0012], ["Si", 0.6647, 0.3301, 0.0003], ["Si", 0.832, 0.6643, 0.9997], ["Si", 0.8306, 0.1626, 0.999], ["C", 0.166, 0.6655, 0.0147], ["C", 0.3301, 0.9973, 0.0134], ["C", 0.1628, 0.1619, 0.0139], ["C", 0.3299, 0.4966, 0.0141], ["C", 0.4979, 0.8307, 0.0149], ["C", 0.4964, 0.3292, 0.0144], ["C", 0.6631, 0.6628, 0.013], ["C", 0.8311, 0.9967, 0.0142], ["C", 0.6657, 0.1645, 0.0143], ["C", 0.8318, 0.498, 0.0139], ["C", 0.9972, 0.8305, 0.0146], ["C", 0.9971, 0.3304, 0.0136], ["Si", 0.1666, 0.6666, 0.0571], ["Si", 0.3326, 0.9997, 0.0567], ["Si", 0.1658, 0.1655, 0.0567], ["Si", 0.3326, 0.4992, 0.0569], ["Si", 0.4998, 0.8329, 0.0573], ["Si", 0.4991, 0.3324, 0.0569], ["Si", 0.6661, 0.6659, 0.0565], ["Si", 0.8332, 0.9994, 0.0567], ["Si", 0.6668, 0.1664, 0.0568], ["Si", 0.8331, 0.4998, 0.0567], ["Si", 0.9995, 0.833, 0.0569], ["Si", 0.9993, 0.3326, 0.0566], ["C", 0.1667, 0.5, 0.0711], ["C", 0.3333, 0.8333, 0.0711], ["C", 0.1667, 1.0, 0.0711], ["C", 0.3333, 0.3333, 0.0711], ["C", 0.5, 0.6667, 0.0711], ["C", 0.5, 0.1667, 0.0711], ["C", 0.6667, 0.5, 0.0711], ["C", 0.8333, 0.8333, 0.0711], ["C", 0.6667, 1.0, 0.0711], ["C", 0.8333, 0.3333, 0.0711], ["C", 0.0, 0.6667, 0.0711], ["C", 0.0, 0.1667, 0.0711], ["Si", 0.1667, 0.5, 0.1139], ["Si", 0.3333, 0.8333, 0.1139], ["Si", 0.1667, 1.0, 0.1139], ["Si", 0.3333, 0.3333, 0.1139], ["Si", 0.5, 0.6667, 0.1139], ["Si", 0.5, 0.1667, 0.1139], ["Si", 0.6667, 0.5, 0.1139], ["Si", 0.8333, 0.8333, 0.1139], ["Si", 0.6667, 1.0, 0.1139], ["Si", 0.8333, 0.3333, 0.1139], ["Si", 0.0, 0.6667, 0.1139], ["Si", 0.0, 0.1667, 0.1139], ["C", 0.1667, 0.6667, 0.1282], ["C", 0.3333, 0.0, 0.1282], ["C", 0.1667, 0.1667, 0.1282], ["C", 0.3333, 0.5, 0.1282], ["C", 0.5, 0.8333, 0.1282], ["C", 0.5, 0.3333, 0.1282], ["C", 0.6667, 0.6667, 0.1282], ["C", 0.8333, 0.0, 0.1282], ["C", 0.6667, 0.1667, 0.1282], ["C", 0.8333, 0.5, 0.1282], ["C", 0.0, 0.8333, 0.1282], ["C", 0.0, 0.3333, 0.1282], ["Si", 0.1667, 0.6667, 0.1709], ["Si", 0.3333, 0.0, 0.1709], ["Si", 0.1667, 0.1667, 0.1709], ["Si", 0.3333, 0.5, 0.1709], ["Si", 0.5, 0.8333, 0.1709], ["Si", 0.5, 0.3333, 0.1709], ["Si", 0.6667, 0.6667, 0.1709], ["Si", 0.8333, 0.0, 0.1709], ["Si", 0.6667, 0.1667, 0.1709], ["Si", 0.8333, 0.5, 0.1709], ["Si", 0.0, 0.8333, 0.1709], ["Si", 0.0, 0.3333, 0.1709], ["C", 1.0, 0.5, 0.185], ["C", 0.1667, 0.8333, 0.185], ["C", 0.0, 0.0, 0.185], ["C", 0.1667, 0.3333, 0.185], ["C", 0.3333, 0.6667, 0.185], ["C", 0.3333, 0.1667, 0.185], ["C", 0.5, 0.5, 0.185], ["C", 0.6667, 0.8333, 0.185], ["C", 0.5, 1.0, 0.185], ["C", 0.6667, 0.3333, 0.185], ["C", 0.8333, 0.6667, 0.185], ["C", 0.8333, 0.1667, 0.185], ["Si", 1.0, 0.5, 0.2279], ["Si", 0.1667, 0.8333, 0.2279], ["Si", 0.0, 0.0, 0.2279], ["Si", 0.1667, 0.3333, 0.2279], ["Si", 0.3333, 0.6667, 0.2279], ["Si", 0.3333, 0.1667, 0.2279], ["Si", 0.5, 0.5, 0.2279], ["Si", 0.6667, 0.8333, 0.2279], ["Si", 0.5, 1.0, 0.2279], ["Si", 0.6667, 0.3333, 0.2279], ["Si", 0.8333, 0.6667, 0.2279], ["Si", 0.8333, 0.1667, 0.2279], ["C", 0.1667, 0.6667, 0.2421], ["C", 0.3333, 0.0, 0.2421], ["C", 0.1667, 0.1667, 0.2421], ["C", 0.3333, 0.5, 0.2421], ["C", 0.5, 0.8333, 0.2421], ["C", 0.5, 0.3333, 0.2421], ["C", 0.6667, 0.6667, 0.2421], ["C", 0.8333, 0.0, 0.2421], ["C", 0.6667, 0.1667, 0.2421], ["C", 0.8333, 0.5, 0.2421], ["C", 0.0, 0.8333, 0.2421], ["C", 0.0, 0.3333, 0.2421], ["H", 0.1667, 0.6667, 0.2663], ["H", 0.3333, 0.0, 0.2663], ["H", 0.1667, 0.1667, 0.2663], ["H", 0.3333, 0.5, 0.2663], ["H", 0.5, 0.8333, 0.2663], ["H", 0.5, 0.3333, 0.2663], ["H", 0.6667, 0.6667, 0.2663], ["H", 0.8333, 0.0, 0.2663], ["H", 0.6667, 0.1667, 0.2663], ["H", 0.8333, 0.5, 0.2663], ["H", 0.0, 0.8333, 0.2663], ["H", 0.0, 0.3333, 0.2663], ["O", 0.3363, 0.6676, 0.9632], ["O", 0.6443, 0.9431, 0.913], ["Ti", 0.3488, 0.505, 0.6841], ["O", 0.7086, 0.1828, 0.8678], ["Ti", 0.8473, 0.0126, 0.6859], ["N", 0.5111, 0.3366, 0.8481], ["O", 0.6564, 0.3282, 0.9639], ["O", 0.0067, 0.1508, 0.7026], ["O", 0.5392, 0.3659, 0.7636], ["O", 0.9698, 0.8569, 0.846], ["Ti", 0.698, 0.3847, 0.7368], ["Ti", 0.855, 0.8778, 0.7528], ["O", 0.9858, 0.3389, 0.7566], ["N", 0.2847, 0.3185, 0.9105], ["Ti", 0.2319, 0.8851, 0.8909], ["O", 0.1134, 0.1353, 0.8409], ["O", 0.2552, 0.999, 0.8502], ["Ti", 0.6888, 0.5218, 0.8446], ["N", 0.5035, 0.521, 0.6597], ["Ti", 0.5882, 0.5527, 0.7789], ["O", 0.8292, 0.1531, 0.9626], ["O", 0.3049, 0.1713, 0.7997], ["Ga", 0.817, 0.1853, 0.7719], ["O", 0.985, 0.8591, 0.7793], ["O", 0.5346, 0.1786, 0.7065], ["O", 0.3135, 0.1679, 0.6576], ["Ti", 0.6919, 0.2011, 0.6837], ["O", 0.5038, 0.6764, 0.7029], ["N", 0.1417, 0.99, 0.9066], ["Ti", 0.9751, 0.8121, 0.9366], ["O", 0.6142, 0.6276, 0.86], ["Ga", 0.6151, 0.9677, 0.8725], ["Ti", 0.2992, 0.4707, 0.9347], ["O", 0.666, 0.2217, 0.7639], ["Ti", 0.8796, 0.2088, 0.8506], ["O", 0.0158, 0.5161, 0.9638], ["O", 0.144, 0.8151, 0.963], ["O", 0.99, 0.5756, 0.8168], ["Ti", 0.4923, 0.8495, 0.9402], ["O", 0.6659, 0.515, 0.7112], ["Ti", 0.1469, 0.6476, 0.9374], ["O", 0.0299, 0.5288, 0.6562], ["Ti", 0.9494, 0.9622, 0.8792], ["O", 0.7284, 0.579, 0.8052], ["O", 0.4753, 0.4727, 0.9627], ["Ti", 0.5079, 0.8531, 0.6859], ["O", 0.8609, 0.5253, 0.7548], ["O", 0.0125, 0.3969, 0.8606], ["O", 0.308, 0.3438, 0.7067], ["Ga", 0.8255, 0.0078, 0.9402], ["O", 0.3263, 0.1689, 0.9616], ["O", 0.4819, 0.8176, 0.8449], ["O", 0.1305, 0.6459, 0.7605], ["Ti", 0.015, 0.4866, 0.7356], ["Ti", 0.1101, 0.9746, 0.8207], ["Ga", 0.4644, 0.6371, 0.8392], ["O", 0.459, 0.5705, 0.8005], ["O", 0.1772, 0.522, 0.9163], ["Ti", 0.4479, 0.4428, 0.8875], ["O", 0.498, 0.9862, 0.964], ["O", 0.8268, 0.1587, 0.6571], ["O", 0.6798, 0.319, 0.6559], ["Ti", 0.1465, 0.1393, 0.9306], ["O", 0.8298, 0.0243, 0.7613], ["O", 0.1678, 0.3216, 0.9629], ["Ti", 0.1641, 0.6705, 0.6824], ["O", 0.8434, 0.6777, 0.9626], ["Ti", 0.4611, 0.1642, 0.7812], ["O", 0.8482, 0.2033, 0.8126], ["Ti", 0.1848, 0.1877, 0.6851], ["O", 0.1695, 0.5319, 0.7065], ["O", 0.8335, 0.6876, 0.6582], ["O", 0.8301, 0.523, 0.8675], ["O", 0.0539, 0.7099, 0.9099], ["Ga", 0.5033, 0.3226, 0.9459], ["O", 0.3294, 0.8221, 0.9185], ["O", 0.5395, 0.3307, 0.9053], ["O", 0.9769, 0.1124, 0.9094], ["Ga", 0.5503, 0.2146, 0.8732], ["O", 0.3306, 0.4472, 0.8531], ["Ti", 0.0255, 0.69, 0.7843], ["O", 0.1935, 0.8467, 0.8048], ["O", 0.683, 0.7191, 0.7577], ["O", 0.168, 0.008, 0.7037], ["O", 0.4847, 0.0569, 0.8112], ["O", 0.4633, 0.5906, 0.9107], ["Ti", 0.0029, 0.8319, 0.6861], ["O", 0.8537, 0.8223, 0.9066], ["O", 0.1948, 0.7404, 0.8605], ["O", 0.8198, 0.3452, 0.7103], ["Ti", 0.3472, 0.9043, 0.8325], ["O", 0.3558, 0.0324, 0.753], ["N", 0.9901, 0.9858, 0.9596], ["Ti", 0.6641, 0.6465, 0.6873], ["O", 0.3377, 0.6759, 0.6571], ["O", 0.6753, 0.8416, 0.6577], ["Ga", 0.3115, 0.2774, 0.8341], ["O", 0.6788, 0.0096, 0.7028], ["O", 0.1499, 0.8258, 0.6561], ["Ti", 0.3511, 0.0192, 0.7126], ["O", 0.4477, 0.0065, 0.8762], ["O", 0.0298, 0.6956, 0.7053], ["O", 0.5245, 0.0049, 0.6566], ["N", 0.3487, 0.8479, 0.703], ["O", 0.8104, 0.0057, 0.861], ["N", 0.8509, 0.8468, 0.7069], ["Ti", 0.0132, 0.5648, 0.8572], ["O", 0.1901, 0.3435, 0.6571], ["O", 0.9985, 0.0007, 0.6568], ["O", 0.6561, 0.8417, 0.9629]]}, "definitions": "The barrier for holes is the channel's valence edge less the insulator's, and that for electrons is the insulator's conduction edge less the channel's. By our own rule, the glass's valence edge passes over one filled level for every 20 anions, which in oxides usually puts it 0.2 to 0.7 eV under the highest, and with nitrogen can put it further. Its conduction edge passes over up to as many empty levels that are spread over fewer than ten atoms.", "run_times": ["r²SCAN and HSE06 on the channel's crystal (8 atoms): 8 s on 16 vCPUs (Intel Xeon).", "melt, quench and vibrations of the glass with PET-MAD, 6 runs (112 atoms): 2,235 to 2,760 s each on 4 vCPUs (AMD EPYC).", "r²SCAN relaxation of the glass in the DFT code, 6 runs (112 atoms): 263 to 817 s each on 16 vCPUs (Intel Xeon).", "levels of the glass in the DFT code, once with HSE06 and twice with dielectric-dependent PBE0, 6 runs (112 atoms): 540 to 1,491 s each on 16 vCPUs (Intel Xeon).", "melt and quench of the insulator on the channel with PET-MAD, 10 runs (278 atoms): 1,010 to 2,592 s each on 16 vCPUs (AMD EPYC).", "r²SCAN relaxation of the stack in the DFT code, 10 runs (374 atoms): 169 to 728 s each on 16 vCPUs (Intel Xeon)."]}